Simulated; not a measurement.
{"formula": "Li3CuAt4", "space_group": "I-42m", "property": "band gap", "method": {"name": "HSE06, without phonons or spin–orbit coupling, but for the values that name the coupling", "program": "dft", "known_error": "We have no test against measurement on compounds of At, and in our tests on ten ionic halides to which it gave 4 to 6 eV, HSE06 was 1.1 to 2.6 eV narrower than the measured band gap."}, "notes": ["The change that spin–orbit coupling makes to the gap is from HSE06 made self-consistent with it.", "The remaining notes are on the crystal's structure and ground state.", "Nearly all the compounds of At from which the hull is built are copies of like elements' compounds, so a missing competing phase is likelier than usual.", "Spin–orbit coupling, left out unless a result names it, is strong in At. In our r²SCAN tests it raised four astatides' formation energies by 0.2 eV per At atom, lowered KAtF₄'s by as much, and narrowed the astatides' gaps by up to 0.9 eV."], "structure": {"cell": {"a": 6.472, "c": 12.896}, "sites": [["Li", "2a", 0, 0, 0], ["Li", "4d", 0, 0.5, 0.25], ["Cu", "2b", 0, 0, 0.5], ["At", "8i", 0.2409, 0.2409, 0.3786]], "relaxed_in": "r²SCAN+rVV10", "starting_structure": "a guess, made by putting other elements into another crystal's structure, with its cell estimated from like compounds, by learned potentials and a fit to DFT's volumes"}, "values": {"band_gap_eV": 3.2, "gap_type": "direct", "valence_top_at": "Γ", "conduction_bottom_at": "Γ", "least_direct_gap_eV": 3.2, "band_gap_with_spin_orbit_eV": 2.39, "least_direct_gap_with_spin_orbit_eV": 2.39}, "ground_state": {"method": "r²SCAN+rVV10", "program": "dft", "energy_above_hull_meV_per_atom": 37, "band_gap_eV": 2.34, "band_gap_with_spin_orbit_eV": 1.84, "magnetic_order": "none"}, "run_times": {"this_property": ["HSE06 single point with band energies (8 atoms, 32 k-points, bands at 3 k-points): 48 s on 16 vCPUs (Intel Xeon).", "HSE06 single point (8 atoms, 16 k-points): 13 s on 16 vCPUs (Intel Xeon).", "HSE06+SOC single point (8 atoms, 16 k-points): 2.6 min on 16 vCPUs (Intel Xeon).", "Together these used 58 vCPU-minutes."]}}